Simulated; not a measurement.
{"formula": "Fe3P", "space_group": "I-4", "property": "the elastic constants, and the bulk, shear and Young's moduli", "method": {"name": "small strains, starting from the crystal as relaxed in AM05", "program": "VASP 6.6.1", "run_in": "AM05", "as_run": ["VASP strained the relaxed crystal, in AM05."], "in_general": "The cell is strained slightly along each independent direction, its atoms are relaxed, and the elastic constants are read from the stresses, in the ground state's own method and magnetic order. The moduli are Hill's means for a dense polycrystal at 0 K. They say how a perfect crystal gives at first, and nothing of when it yields or breaks. Our DFT code, VASP or ABINIT gives the forces and stresses, and our own scripts fit the constants to them. Outside our DFT code they also relax the atoms, and they correct VASP's stress for its cutoff."}, "notes": ["VASP strained the relaxed crystal, in AM05."], "values": {"bulk_modulus_in_GPa": null, "shear_modulus_in_GPa": null, "Young's_modulus_in_GPa": null}, "structure": {"cell": {"a": 8.875, "c": 4.311}, "sites": [["Fe", "8g", 0.0304, 0.1385, 0.2376], ["Fe", "8g", 0.0783, 0.6061, 0.0166], ["Fe", "8g", 0.1719, 0.7205, 0.494], ["P", "8g", 0.0438, 0.209, 0.742]], "relaxed_in": "AM05", "starting_structure": "a calculated one from the Materials Project"}, "notes_on_the_results": {"notes": ["Stiffness: no result. A strained cell's calculation didn't finish."]}, "run_times": {"this_calculation": ["The learned potential PET-OMat, finite-difference Hessian to precondition DFT's relaxation (16 atoms): 13 s on 4 vCPUs (AMD EPYC).", "VASP, AM05 relaxation in a fixed cell for the elastic constants, unfinished (16 atoms, 11×11×11 k-mesh, spin-polarised): 10 h on 32 vCPUs (AMD EPYC).", "Together these used 320 vCPU-hours."]}}